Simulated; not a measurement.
{"formula": "CsH2PO4", "space_group": "P2_1/m", "property": "the elastic constants, and the bulk, shear and Young's moduli, in HSE06+D3", "method": {"name": "small strains in HSE06, starting from the crystal as relaxed in HSE06+D3", "program": "dft", "run_in": "HSE06+D3", "as_run": ["The DFT code strained the relaxed crystal in HSE06+D3. Its stresses are corrected for a coarse k-mesh by runs of r²SCAN+rVV10."], "by_quantity": ["bulk modulus: HSE06+D3, Hill's mean"], "in_general": "The crystal is relaxed in HSE06, with D3 dispersion if its ground state is in HSE06+D3 or has layers, chains or molecules, and strained slightly along each independent direction, in its magnetic order. Each cell's atoms are relaxed on a coarse k-mesh, and r²SCAN's change of stress on a fine one corrects for that, except in magnetic, correlated or nearly gapless insulators. The moduli are Hill's means at 0 K. The DFT code relaxes the crystal and each strained cell's atoms, and gives the stresses. Our own scripts combine them and fit the constants.", "caveats": ["In the real crystal, the H of each of the shortest hydrogen bonds lies in one of two places at random. Here it lies midway between them."]}, "notes": ["The DFT code strained the relaxed crystal in HSE06+D3. Its stresses are corrected for a coarse k-mesh by runs of r²SCAN+rVV10."], "caution": "Some of these results are doubtful; see the notes after them.", "values": {"bulk_modulus_in_HSE06+D3_in_GPa": 26, "shear_modulus_in_HSE06+D3_in_GPa": 12, "Young's_modulus_in_HSE06+D3_in_GPa": 30}, "structure": {"cell": {"a": 4.873, "b": 6.271, "c": 7.747, "beta": 107.69}, "sites": [["Cs", "2e", 0.4733, 0.25, 0.7378], ["H", "2a", 0, 0, 0], ["H", "2e", 0.6775, 0.25, 0.3587], ["P", "2e", 0.03, 0.25, 0.237], ["O", "2e", 0.3504, 0.25, 0.3215], ["O", "2e", 0.8929, 0.25, 0.3965], ["O", "4f", 0.0833, 0.5487, 0.8761]], "relaxed_in": "HSE06+D3", "starting_structure": "a calculated one from the Materials Project"}, "notes_on_the_results": {"notes": ["Elastic constants in GPa (atoms relaxed under strains of about 1%, x along a and y in the plane of a and b): C₁₁ = 90.9, C₁₂ = 13.8, C₁₃ = 10.4, C₂₂ = 36.8, C₂₃ = 16.3, C₃₃ = 40.5, C₄₄ = 10.8, C₅₅ = 5.9, C₆₆ = 9.4, C₁₅ = 4.5, C₂₅ = 0.2, C₃₅ = 4.4, C₄₆ = −2.5.", "A polycrystal, by Hill's mean: bulk modulus 25.7 GPa, shear modulus 11.5 GPa, Young's modulus 30.1 GPa, Poisson's ratio 0.31. The crystal is so anisotropic that the mean is only a rough guide, since Reuss's and Voigt's bounds put the shear modulus between 9.3 and 13.7 GPa.", "Held at the hybrid's lattice and not its own, and with its atoms relaxed, r²SCAN+rVV10 gives a bulk modulus of 25.7 GPa and a shear modulus of 11.5 GPa."]}, "run_times": {"this_calculation": ["r²SCAN+rVV10 relaxation in a fixed cell for the elastic constants, 9 runs (16 atoms, 90 k-points): from 11 s (7 steps) to 29 s (8 steps) on 16 vCPUs, summing to 2.7 min.", "HSE06+D3 relaxation in a fixed cell for the elastic constants, 8 runs (16 atoms, 16 k-points): from 10 s to 24 s (both of those: 5 steps) on 16 vCPUs, summing to 1.8 min.", "r²SCAN+rVV10 single point for the elastic constants, 12 runs (16 atoms): from 4 s (16 k-points) to 8 s (90 k-points) on 4 vCPUs (AMD EPYC), summing to 71 s.", "r²SCAN+rVV10 single point for the elastic constants, 4 runs (16 atoms, 90 k-points): 6 to 10 s each on 16 vCPUs (AMD EPYC), summing to 31 s.", "Together these used 85 vCPU-minutes."]}}